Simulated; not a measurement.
{"formula": "CuCo4S8", "space_group": "F-43m", "property": "relaxed structure and formation energy", "method": {"name": "r²SCAN", "program": "dft", "known_error": "On compounds other than oxides and halides in our tests, it missed measured formation enthalpies by 0.06 eV per atom and volumes by 1.6% on average. Its competing phases and elements may have used any of our builds. Put on one zero, their energies agreed within 0.13 meV per atom in nine of ten, but about one magnetic run in fifty ended in another state."}, "notes": ["A learned potential took the relaxation's first steps, and DFT finished it. No distortion of lower symmetry was looked for, except any that an order of spins or orbitals brings, so the crystal may be unstable against one.", "The hull is built from a list of measured and predicted phases of these elements, in the same method. Most of those were relaxed by a learned potential and then loosely by DFT, which in a few left the potential's cell as it was.", "In our tests the cohesive energies of 22 transition metals missed by 0.4 eV per atom on average, and a compound carries its elements' errors in proportion.", "The states at the Fermi level are averaged over about 0.1 eV.", "A label such as S1 counts that element's sites, in the structure's order.", "Our list of phases has no other structure of this formula, so none was compared."], "structure": {"cell": {"a": 9.368}, "sites": [["Cu", "4a", 0, 0, 0], ["Co", "16e", 0.3777, 0.3777, 0.3777], ["S", "16e", 0.1366, 0.1366, 0.1366], ["S", "16e", 0.6143, 0.6143, 0.6143]], "relaxed_in": "r²SCAN", "before_relaxation": {"source": "a calculated one from the Alexandria database", "space_group": "F-43m", "cell": {"a": 9.429}, "sites": [["Cu", "4a", 0, 0, 0], ["Co", "16e", 0.378, 0.378, 0.378], ["S", "16e", 0.1374, 0.1374, 0.1374], ["S", "16e", 0.6134, 0.6134, 0.6134]]}}, "values": {"formation_energy_eV_per_atom": -0.426, "energy_above_hull_meV_per_atom": 64, "cohesive_energy_eV_per_atom": 4.0, "band_gap_eV": 0.0, "states_at_fermi_level_per_eV_per_atom": 0.66, "unenhanced_sommerfeld_coefficient_mJ_per_K2_per_mol_of_atoms": 1.56, "density_g_per_cm3": 4.49, "volume_Å3_per_atom": 15.81, "magnetic_order": "none", "dimensions_of_bonding": 3, "is_polar": false, "nearest_neighbours_Å": {"Co–S": 2.22, "Cu–S": 2.22}, "neighbours": {"Cu": "4 S at 2.22 Å [CuS₄ tetrahedron]", "Co": "6 S (3 at 2.22 and 3 at 2.27 Å) [CoS₆ octahedron, angles 83 to 95°]", "S1": "1 Cu at 2.22 Å and 3 Co at 2.27 Å", "S2": "3 Co at 2.22 Å"}, "shortest_distances_of_other_pairs_Å": {"Co–Co": 3.24, "Cu–Co": 3.89}, "lowest_mixture_of_other_formulas": [{"formula": "CuCo2S4", "space_group": "Fd-3m", "share_of_atoms": 0.538, "formation_energy_eV_per_atom": -0.516, "structure_is_from": "the Materials Project"}, {"formula": "CoS2", "space_group": "Pa-3", "share_of_atoms": 0.462, "formation_energy_eV_per_atom": -0.46, "structure_is_from": "the Materials Project"}], "energy_above_that_mixture_meV_per_atom": 64}, "notes_on_the_results": {"notes": ["Through its 4 S, Cu shares corners with 12 Co. Through its 6 S, Co shares edges with 6 Co, and corners with 3 Cu.", "The formation energy is relative to fcc Cu, ferromagnetic fcc Co (lower in r²SCAN than its usual form) and orthorhombic S₈.", "The relaxed crystal is itself among the listed phases, one from Alexandria.", "No lower state came from starting with parallel or opposed spins."]}, "run_times": {"relaxation_and_ground_state": ["The learned potential PET-OMat, first guess at the structure, which DFT may not use (13 atoms): 8 s on 4 vCPUs (AMD EPYC).", "r²SCAN single point, 7 runs (13 atoms): from 10 s (6×6×6 k-mesh, light settings) to 22 s (6×6×6 k-mesh, spin-polarised, light settings) on 4 vCPUs (AMD EPYC), summing to 1.8 min.", "r²SCAN single point, 8 runs (spin-polarised, light settings): from 14 s (13 atoms, 6×6×6 k-mesh) to 40 s (26 atoms, 108 k-points) on 16 vCPUs (AMD EPYC), summing to 3.4 min.", "r²SCAN relaxation (13 atoms, 6×6×6 k-mesh, 6 steps): 21 s on 4 vCPUs (AMD EPYC).", "r²SCAN single point with band energies (13 atoms, 6×6×6 k-mesh, bands at 45 k-points): 19 s on 4 vCPUs (AMD EPYC).", "Together these used 65 vCPU-minutes."]}}